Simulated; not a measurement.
{"formula": "Mn2V3O8", "space_group": "C2/m", "property": "lattice thermal conductivity", "of": {"temperature_K": 600}, "method": {"name": "the phonons' Boltzmann equation with three-phonon, four-phonon and isotope scattering but none by spins, and wave-like tunnelling between branches, on forces from r²SCAN+U", "program": "The DFT code, phono3py 4.13 and FourPhonon 1.3, with our own scripts for the force constants", "known_error": "In our test of r²SCAN near 300 K on 7 crystals with such strongly damped phonons, it was typically a factor of 1.4 from the measured value, and mostly too low. None of those was a metal or a magnet, or held hydrogen."}, "notes": ["The crystal is taken as perfectly ordered, and any mixing of its elements on one kind of site, as in a solid solution, would usually lower the conductivity, and greatly if their masses differ widely.", "The conductivity is a mean over directions, for the perfect lattice as it is at 0 K, whether or not that survives to this temperature.", "The force constants were fitted to the forces in 54 randomly displaced supercells, with Born charges found by perturbation theory with PBEsol+U, on the crystal as relaxed in that, with a U of 3.9 eV on Mn and 2.4 eV on V.", "The strongest bonds set the cubic forces' share, which says little of a loosely held atom.", "The carriers' medians are weighted by the heat that each mode carries, and that of the free path needn't be the product of the other two. These medians follow whichever modes still carry the heat, so more scattering can raise them.", "Branches are counted from the lowest at each wavevector.", "The phonons' mesh has 630 wavevectors, and a listed mode's share of the heat is that of all its equivalent wavevectors together. The modes nearest Γ also stand for the longer waves that the mesh misses, so their shares, and those of the lowest frequencies, depend on the mesh.", "Tunnelling between branches is in the conductivity, and is left out of the shares of the heat and of the medians.", "An element's sites are numbered in the order in which the structure lists them.", "The heat capacity and the diffusivity too are the vibrations' alone.", "Wavevectors q are in the reciprocal axes of the conventional cell.", "The remaining notes are on the crystal's structure and ground state.", "In our tests on oxides, the gap in r²SCAN with a U missed measured ones by 0.5 eV on average, and was about as often too wide as too narrow.", "r²SCAN+U can choose the wrong magnetic order, or give one to a crystal that really has none."], "caution": "Some of these results are doubtful; see the notes after them.", "values": {"conductivity_W_per_m_K": 3.0, "conductivity_by_axis_W_per_m_K": {"a": 2.7, "b": 2.8, "c": 3.8}, "principal_conductivities_W_per_m_K": [2.6, 2.8, 3.8], "isotopically_pure_conductivity_W_per_m_K": 3.0, "conductivity_in_100_nm_grains_W_per_m_K": 2.6, "conductivity_by_axis_within_one_100_nm_grain_W_per_m_K": {"a": 2.2, "b": 2.5, "c": 3.2}, "frequency_below_which_heat_is_carried_in_100_nm_grains_cm-1": {"50%": 82, "90%": 288}, "percent_of_heat_by_the_lowest_three_branches_in_100_nm_grains": 76, "lattice_thermal_diffusivity_mm2_per_s": 0.87, "isochoric_heat_capacity_MJ_per_m3_K": 3.49, "heat_carriers": {"median_free_path_nm": 12, "median_speed_km_per_s": 3.9, "median_lifetime_ps": 2.7, "percent_of_heat_capacity_that_carries_half_the_heat": 0.51}, "frequency_below_which_heat_is_carried_cm-1": {"50%": 69, "90%": 254}, "percent_of_heat_by_frequency_cm-1": {"0 to 50": 26, "50 to 100": 45, "100 to 150": 11, "150 to 200": 4, "200 to 250": 3, "250 to 300": 3, "300 to 350": 1, "350 to 400": 1, "400 to 450": 1, "over 450": 4}, "percent_of_heat_by_branch": {"1": 20, "2": 33, "3": 27, "4": 1, "5": 1, "6": 1, "7 to 39": 17}, "modes_that_carry_the_most_heat": [{"branch": 3, "at": "q = (1/5, 0, 0)", "equivalent_wavevectors": 2, "frequency_cm-1": 49, "speed_km_per_s": 7.2, "lifetime_ps": 14, "percent_of_heat": 4.7}, {"branch": 3, "at": "q = (0, 0, 1/9)", "equivalent_wavevectors": 2, "frequency_cm-1": 61, "speed_km_per_s": 7.7, "lifetime_ps": 8.1, "percent_of_heat": 3.8}, {"branch": 2, "at": "q = (1/5, 0, −1/9)", "equivalent_wavevectors": 2, "frequency_cm-1": 32, "speed_km_per_s": 3.9, "lifetime_ps": 30, "percent_of_heat": 3.5}, {"branch": 2, "at": "q = (1/5, 1/7, 0)", "equivalent_wavevectors": 4, "frequency_cm-1": 41, "speed_km_per_s": 4.0, "lifetime_ps": 14, "percent_of_heat": 2.9}, {"branch": 3, "at": "q = (0, 1/7, 0)", "equivalent_wavevectors": 2, "frequency_cm-1": 54, "speed_km_per_s": 6.5, "lifetime_ps": 7.7, "percent_of_heat": 2.7}, {"branch": 3, "at": "q = (1/5, 1/7, −1/9)", "equivalent_wavevectors": 4, "frequency_cm-1": 84, "speed_km_per_s": 6.9, "lifetime_ps": 3.9, "percent_of_heat": 2.5}, {"branch": 3, "at": "q = (1/5, 0, −1/9)", "equivalent_wavevectors": 2, "frequency_cm-1": 66, "speed_km_per_s": 7.6, "lifetime_ps": 5.4, "percent_of_heat": 2.4}, {"branch": 1, "at": "q = (1/5, 0, −1/9)", "equivalent_wavevectors": 2, "frequency_cm-1": 31, "speed_km_per_s": 4.9, "lifetime_ps": 9.9, "percent_of_heat": 1.9}], "heat_capacity_weighted_anharmonic_linewidth_percent_of_frequency": 7.3, "cubic_forces_at_classical_thermal_displacements_percent_of_harmonic": 22, "four_phonon_percent_of_heat_carrying_phonons_scattering": 13, "tunnelling_percent_of_conductivity": 28}, "structure": {"cell": {"a": 10.594, "b": 5.975, "c": 4.832, "beta": 111.08}, "sites": [["Mn", "4i", 0.2763, 0, 0.8408], ["V", "2a", 0, 0, 0], ["V", "4h", 0, 0.2732, 0.5], ["O", "4i", 0.1025, 0, 0.3977], ["O", "4i", 0.3945, 0, 0.5764], ["O", "8j", 0.1128, 0.2244, 0.8907]], "relaxed_in": "r²SCAN+U (U = 1.7 eV on Mn and 1 eV on V)", "starting_structure": "a calculated one from the Alexandria database"}, "ground_state": {"method": "r²SCAN+U", "program": "dft", "energy_above_hull_meV_per_atom": 27, "magnetic_order": "antiferromagnetic"}, "notes_on_the_results": {"notes": ["The direction of the lowest principal value lies 1° from the normal to b and c.", "The forces are those of the antiferromagnetic state that was calculated, at 0 K. Its spins or orbitals then have less symmetry than the crystal, so the fit averages the force constants over their domains, and misses the harmonic forces by 1.0%. Heat that the spins carry is left out, and so is their scattering of phonons. That scattering would lower the lattice's part, above all where the spins are disordered. In our test at 300 K, MnF₂, MnO and MnTe, and NiO and Fe₂O₃ with a U, came out at 0.7 to 1.4 times their measured conductivities, but Cr₂O₃ at 3.4 times.", "The conductivity would be 12% higher without four-phonon scattering, and unchanged in the relaxation-time approximation.", "Our own correction for the longest sound waves, which phono3py's mesh samples poorly, gives 12% of the conductivity.", "The grains' walls are taken to scatter every phonon. The conductivity in grains includes 0.85 W/(m K) of tunnelling, which was calculated again with the walls' scattering added to the modes' widths. The values by axis within one grain include tunnelling.", "Tunnelling isn't calculated again for the mean values without four-phonon scattering and with one isotope of each element, but is held at 0.85 W/(m K).", "By the fitted force constants, the lowest optical mode at Γ is 137 cm⁻¹, with 65% of its kinetic energy on Mn and 31% on V (31% on V2); and the lowest mode of the waves that double the cell, at the zone-boundary point q = (1, 0, 0), is 53 cm⁻¹, moving the atoms mostly along c, with 47% of its kinetic energy on V (35% on V2 and 12% on V1), 39% on O (18% on O3 and 10% on O1) and 14% on Mn. A mode can be low because its atoms are heavy, so these shares needn't show which atom is held most loosely.", "At 600 K its phonons are strongly damped. Heat then also shifts their frequencies, which is left out, and can change the value by a third or more.", "A separate calculation of its harmonic spectrum, by frozen waves, found no imaginary mode at its own wavevectors."]}, "run_times": {"this_property": ["Drawing of randomly displaced supercells: 3 s on 4 vCPUs (AMD EPYC).", "r²SCAN+U single point, 58 runs (spin-polarised): from 42 s (78 atoms, 2×2×2 k-mesh) to 4.2 min (130 atoms, 2×2×2 k-mesh) on 16 vCPUs (AMD EPYC), summing to 2.0 h.", "PBEsol+U single point, 2 runs (26 atoms, 32 k-points, spin-polarised): 20 s each on 4 vCPUs (AMD EPYC).", "PBEsol+U single point, 2 runs (26 atoms, spin-polarised): 23 s (140 k-points) and 31 s (192 k-points) on 16 vCPUs (AMD EPYC).", "PBEsol+U search for the lowest filling of the orbitals (26 atoms, 12 k-points, spin-polarised, light settings): 94 s on 4 vCPUs (AMD EPYC).", "PBEsol+U relaxation (26 atoms, 72 k-points, spin-polarised, 6 steps): 32 s on 16 vCPUs (AMD EPYC).", "PBEsol+U single point with band energies, 3 runs (26 atoms, 140 k-points, spin-polarised): from 24 s (bands at 15 k-points) to 63 s (bands at 261 k-points) on 16 vCPUs (AMD EPYC), summing to 2.2 min.", "PBEsol+U DFPT permittivity and Born charges with their ground state (26 atoms, 100 k-points, further k-points of its own for the field's response, spin-polarised): 2.6 min on 16 vCPUs (AMD EPYC).", "phono3py and FourPhonon, phonon Boltzmann transport with three-phonon scattering and randomly sampled four-phonon processes, after a fit of force constants to given forces (13 atoms, 630 three-phonon q-points): 15 min on 16 vCPUs (AMD EPYC).", "Together these used 38 vCPU-hours."]}}